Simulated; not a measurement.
{"formula": "EuCoOS", "space_group": "P6_3mc", "property": "lattice thermal conductivity", "of": {"temperature_K": 300}, "method": {"name": "the phonons' Boltzmann equation with three-phonon, four-phonon and isotope scattering but none by electrons or spins, and wave-like tunnelling between branches, on forces from r²SCAN", "program": "The DFT code, phono3py 4.13 and FourPhonon 1.3, with our own scripts for the force constants", "known_error": "In our test on six metals, against the lattice's part in published calculations that have the electrons' scattering, three came within 15% and three were about 2 to 4 times too high, and four carbides and nitrides that we checked for their high values were 4 to 9 times too high."}, "notes": ["The crystal is taken as perfectly ordered, and any mixing of its elements on one kind of site, as in a solid solution, would usually lower the conductivity, and greatly if their masses differ widely.", "The conductivity is a mean over directions, for the perfect lattice as it is at 0 K, whether or not that survives to this temperature.", "The force constants were fitted to the forces in 108 randomly displaced supercells, without the long-range forces of Born charges, which need a gap.", "The forces are those of the ferrimagnetic state that was calculated, at 0 K. Heat that the spins carry is left out, and so is their scattering of phonons. That scattering would lower the lattice's part, above all where the spins are disordered.", "In r²SCAN the crystal has no gap, or one of under 0.1 eV. Heat that electrons carry, which is most of a good metal's, is left out, and so is their scattering of phonons. In our test, InAs, InSb and black phosphorus, whose calculated gaps are under 0.1 eV, came within 13% of their measured conductivities. Cu, TiC and θ-TaN came within 15% of the lattice's part in published calculations that have that scattering, but W was 4 times as high. Al was about 2 to 3.5 times as high as published even without it. TiN, HfN, TaC and NbC, which were checked for their high values, were 4 to 9 times as high as published lattice parts.", "The strongest bonds set the cubic forces' share, which says little of a loosely held atom.", "The carriers' medians are weighted by the heat that each mode carries, and that of the free path needn't be the product of the other two. These medians follow whichever modes still carry the heat, so more scattering can raise them.", "Branches are counted from the lowest at each wavevector.", "The phonons' mesh has 1,445 wavevectors, and a listed mode's share of the heat is that of all its equivalent wavevectors together. The modes nearest Γ also stand for the longer waves that the mesh misses, so their shares, and those of the lowest frequencies, depend on the mesh.", "The grains' walls are taken to scatter every phonon. The values by axis within one grain include tunnelling.", "The heat capacity and the diffusivity too are the vibrations' alone.", "The supercells' electrons are smeared by 0.2 eV, which weakens any anomaly that comes from the Fermi surface.", "Wavevectors q are in the reciprocal axes of the conventional cell.", "The remaining notes are on the crystal's structure and ground state.", "r²SCAN can make the volume of a compound of divalent Eu 5% too small.", "r²SCAN can give a metal moments that are too large, or that the real one lacks, and can choose the wrong order."], "caution": "Some of these results are doubtful; see the notes after them.", "structure": {"cell": {"a": 3.851, "c": 10.724}, "sites": [["Eu", "2b", "1/3", "2/3", 0], ["Co", "2a", 0, 0, 0.2405], ["O", "2a", 0, 0, 0.0652], ["S", "2b", "1/3", "2/3", 0.3079]], "relaxed_in": "r²SCAN", "starting_structure": "a calculated one from the Open Quantum Materials Database"}, "values": {"conductivity_W_per_m_K": 8.7, "conductivity_by_axis_W_per_m_K": {"a": 10, "b": 10, "c": 5.7}, "isotopically_pure_conductivity_W_per_m_K": 8.8, "conductivity_in_100_nm_grains_W_per_m_K": 4.9, "conductivity_by_axis_within_one_100_nm_grain_W_per_m_K": {"a": 6.3, "b": 6.3, "c": 2.2}, "frequency_below_which_heat_is_carried_in_100_nm_grains_cm-1": {"50%": 82, "90%": 132}, "percent_of_heat_by_the_lowest_three_branches_in_100_nm_grains": 49, "lattice_thermal_diffusivity_mm2_per_s": 4.1, "isochoric_heat_capacity_MJ_per_m3_K": 2.13, "heat_carriers": {"median_free_path_nm": 43, "median_speed_km_per_s": 2.2, "median_lifetime_ps": 17, "percent_of_heat_capacity_that_carries_half_the_heat": 1.3}, "frequency_below_which_heat_is_carried_cm-1": {"50%": 54, "90%": 118}, "percent_of_heat_by_frequency_cm-1": {"0 to 20": 6, "20 to 40": 36, "40 to 60": 12, "60 to 80": 10, "80 to 100": 16, "100 to 120": 11, "120 to 140": 4, "over 140": 5}, "percent_of_heat_by_branch": {"1": 21, "2": 14, "3": 31, "4": 8, "5": 10, "6": 5, "7 to 24": 12}, "modes_that_carry_the_most_heat": [{"branch": 3, "at": "q = (1/17, 0, 0)", "equivalent_wavevectors": 6, "frequency_cm-1": 28, "speed_km_per_s": 4.7, "lifetime_ps": 130, "percent_of_heat": 7.0}, {"branch": 3, "at": "q = (0, 0, 1/5)", "equivalent_wavevectors": 2, "frequency_cm-1": 25, "speed_km_per_s": 4.0, "lifetime_ps": 360, "percent_of_heat": 5.6}, {"branch": 1, "at": "q = (1/17, 0, 1/5)", "equivalent_wavevectors": 12, "frequency_cm-1": 20, "speed_km_per_s": 2.3, "lifetime_ps": 210, "percent_of_heat": 5.2}, {"branch": 1, "at": "q = (1/17, 0, 0)", "equivalent_wavevectors": 6, "frequency_cm-1": 15, "speed_km_per_s": 2.5, "lifetime_ps": 240, "percent_of_heat": 3.8}, {"branch": 3, "at": "q = (1/17, 0, 1/5)", "equivalent_wavevectors": 12, "frequency_cm-1": 39, "speed_km_per_s": 4.3, "lifetime_ps": 28, "percent_of_heat": 2.5}, {"branch": 2, "at": "q = (1/17, 0, 1/5)", "equivalent_wavevectors": 12, "frequency_cm-1": 23, "speed_km_per_s": 2.6, "lifetime_ps": 72, "percent_of_heat": 2.2}, {"branch": 2, "at": "q = (1/17, 0, 0)", "equivalent_wavevectors": 6, "frequency_cm-1": 16, "speed_km_per_s": 2.6, "lifetime_ps": 90, "percent_of_heat": 1.6}, {"branch": 1, "at": "q = (1/17, 1/17, 1/5)", "equivalent_wavevectors": 12, "frequency_cm-1": 28, "speed_km_per_s": 2.2, "lifetime_ps": 78, "percent_of_heat": 1.5}], "heat_capacity_weighted_anharmonic_linewidth_percent_of_frequency": 1.3, "cubic_forces_at_classical_thermal_displacements_percent_of_harmonic": 22, "four_phonon_percent_of_heat_carrying_phonons_scattering": 10, "tunnelling_percent_of_conductivity": 0}, "ground_state": {"method": "r²SCAN", "program": "dft", "energy_above_hull_meV_per_atom": 0, "magnetic_order": "ferrimagnetic"}, "notes_on_the_results": {"notes": ["The conductivity would be 13% higher without four-phonon scattering, and 3% lower in the relaxation-time approximation.", "Our own correction for the longest sound waves, which phono3py's mesh samples poorly, gives 12% of the conductivity.", "By the fitted force constants, the lowest optical mode at Γ is 63 cm⁻¹, moving the atoms mostly perpendicular to c, with 93% of its kinetic energy on Eu; and the lowest mode of the waves that double the cell, at A, is 40 cm⁻¹, moving the atoms mostly perpendicular to c, with 66% of its kinetic energy on Eu and 18% on Co. Under 40 cm⁻¹ the fit can be off by tens of cm⁻¹, and can hide a weak instability. A mode can be low because its atoms are heavy, so these shares needn't show which atom is held most loosely.", "A separate calculation of its harmonic spectrum, by frozen waves, found no imaginary mode at its own wavevectors.", "The remaining notes are on the crystal's structure and ground state.", "r²SCAN puts europium's filled 4f states too high, which often closes a gap, and then makes its magnetic order unreliable. In that functional the crystal's electrons nearly fill whole bands, so the real one may well be a semiconductor."]}, "run_times": {"this_property": ["Drawing of randomly displaced supercells: 2 s on 4 vCPUs (AMD EPYC).", "r²SCAN single point, 112 runs (spin-polarised): from 22 s (24 atoms, 48 k-points) to 4.1 min (40 atoms, 42 k-points) on 16 vCPUs, summing to 2.3 h.", "phono3py and FourPhonon, phonon Boltzmann transport with three-phonon scattering and randomly sampled four-phonon processes, after a fit of force constants to given forces (8 atoms, 1,445 three-phonon q-points): 2.5 min on 16 vCPUs (Intel Xeon).", "Together these used 37 vCPU-hours."]}}